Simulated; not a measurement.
{"formula": "CuTh2(PO4)3", "space_group": "C2/c", "property": "phonon spectrum", "method": {"name": "harmonic phonons by finite displacements in r²SCAN", "program": "The DFT code for the forces and phonopy 4.13 for the interpolation, with our own scripts for the force constants and sums", "known_error": "In our tests of r²SCAN on insulators without moments, the highest optical frequency at Γ, without any longitudinal shift, was typically 1.3% from the measured one (91 crystals) and the entropy at 298 K 1.2% (62), with nine in ten within about 6 and 4%, but one soft polar mode was 30% too low."}, "notes": ["The force constants are from frozen waves at 6 distinct wavevectors, on a superlattice that is at least 13 Å across.", "The LO–TO splitting is from Born charges and ε∞ found by perturbation theory with r²SCAN.", "The optical frequencies at Γ are without the shift of the longitudinal modes.", "The sums over the modes are given whether or not the crystal survives to each temperature, and leave out anharmonicity and thermal expansion.", "An instability between the calculated wavevectors could be missed, as could a weak one to a uniform strain.", "The Debye temperature is that of a Debye spectrum with the same mean frequency, and can lie far from the usual one, which rests on the sound waves.", "The dispersion's lines are in the reciprocal axes of the conventional cell, and run from Γ up to the wave that doubles the primitive cell. A point with * is interpolated, which is least sure for the lowest branches, and can make a real mode imaginary. At ζ = 0 the longitudinal modes have their shift for that direction. Only the lowest and the highest modes are listed, and … stands for the rest.", "Wavevectors q are in the reciprocal axes of the conventional cell.", "The vibrations are calculated without spin–orbit coupling, which can shift them with such heavy atoms.", "The remaining notes are on the crystal's structure and ground state.", "r²SCAN puts Cu's and Ag's filled d levels too high, so such a compound's gap is typically 0.8 to 1.5 eV too narrow, and can close."], "structure": {"cell": {"a": 22.249, "b": 6.758, "c": 7.059, "beta": 109.77}, "sites": [["Cu", "4a", 0, 0, 0], ["Th", "8f", 0.1398, 0.3535, 0.1239], ["P", "4e", 0, 0.3571, 0.25], ["P", "8f", 0.1813, 0.182, 0.6685], ["O", "8f", 0.0351, 0.2219, 0.1424], ["O", "8f", 0.0523, 0.4837, 0.3923], ["O", "8f", 0.1451, 0.0128, 0.1123], ["O", "8f", 0.1522, 0.3144, 0.7971], ["O", "8f", 0.1718, 0.3123, 0.4807], ["O", "8f", 0.2484, 0.3544, 0.2168]], "relaxed_in": "r²SCAN", "starting_structure": "a measured one from the Crystallography Open Database"}, "values": {"has_imaginary_modes": false, "highest_frequency_cm-1": 1241, "optical_frequencies_at_gamma_cm-1": [40, 48, 52, 60, 71, 78, 79, 87, 94, 97, 104, 105, 108, 124, 126, 132, 134, 134, 143, 143, 150, 151, 153, 160, 165, 172, 173, 185, 186, 190, 201, 203, 205, 209, 216, 217, 222, 229, 235, 243, 243, 245, 248, 248, 251, 257, 273, 277, 319, 329, 353, 362, 372, 375, 376, 398, 400, 418, 422, 431, 457, 511, 525, 533, 534, 535, 541, 551, 560, 568, 568, 574, 577, 600, 605, 605, 607, 613, 626, 654, 690, 924, 927, 946, 946, 966, 973, 976, 989, 997, 998, 1001, 1006, 1038, 1042, 1043, 1043, 1050, 1053, 1071, 1072, 1077, 1100, 1119, 1208], "highest_longitudinal_frequency_at_gamma_cm-1": 1241, "frequencies_at_zone_boundary_cm-1": {"q = (1, 0, 0)": [27, 31, 33, 40, 51, 60, 75, 75, 77, 84, 84, 87, 100, 101, 101, 104, 111, 121, 125, 132, 140, 147, 147, 148, 150, 155, 168, 170, 172, 176, 184, 185, 185, 192, 207, 211, 213, 214, 222, 227, 234, 235, 242, 242, 246, 249, 252, 267, 274, 290, 292, 319, 330, 353, 363, 372, 374, 375, 399, 402, 421, 423, 432, 456, 512, 527, 532, 535, 535, 540, 549, 562, 569, 569, 574, 580, 600, 605, 606, 606, 613, 624, 653, 699, 925, 927, 946, 946, 966, 972, 976, 990, 995, 1001, 1001, 1007, 1038, 1038, 1042, 1049, 1052, 1059, 1070, 1072, 1105, 1111, 1176, 1240], "q = (0, 0, 1/2)": [38, 38, 62, 62, 71, 71, 74, 74, 81, 81, 98, 98, 106, 106, 111, 111, 116, 116, 136, 136, 145, 145, 151, 151, 157, 157, 166, 166, 174, 174, 177, 177, 186, 186, 204, 204, 215, 215, 228, 228, 232, 232, 236, 236, 254, 254, 260, 260, 274, 274, 321, 321, 353, 353, 373, 373, 382, 382, 384, 384, 422, 422, 444, 444, 513, 513, 537, 537, 544, 544, 553, 553, 571, 571, 575, 575, 602, 602, 608, 608, 610, 610, 676, 676, 940, 940, 960, 960, 974, 974, 989, 989, 992, 992, 1007, 1007, 1044, 1044, 1045, 1045, 1058, 1058, 1062, 1062, 1133, 1133, 1146, 1146], "q = (1/2, 1/2, 1/2)": [39, 49, 58, 62, 68, 77, 82, 82, 88, 92, 93, 94, 103, 106, 119, 129, 131, 133, 140, 142, 147, 150, 153, 155, 156, 158, 162, 166, 170, 171, 188, 190, 194, 205, 206, 213, 218, 223, 227, 228, 232, 233, 239, 240, 249, 262, 276, 282, 282, 291, 298, 303, 350, 350, 377, 377, 378, 379, 386, 387, 428, 428, 428, 430, 520, 520, 538, 540, 540, 544, 544, 544, 568, 569, 569, 573, 600, 601, 605, 608, 609, 611, 676, 678, 937, 938, 950, 952, 969, 969, 986, 986, 994, 995, 1000, 1001, 1040, 1040, 1042, 1044, 1052, 1062, 1070, 1073, 1135, 1140, 1159, 1167], "q = (1/2, 1/2, 0)": [40, 48, 51, 58, 65, 67, 78, 86, 86, 94, 100, 101, 104, 109, 110, 113, 120, 124, 128, 128, 139, 142, 147, 148, 151, 158, 164, 165, 171, 176, 180, 190, 192, 198, 205, 209, 214, 218, 218, 232, 234, 239, 242, 252, 254, 256, 259, 273, 282, 284, 287, 338, 349, 354, 366, 369, 370, 387, 389, 393, 420, 420, 436, 438, 505, 520, 533, 534, 537, 552, 553, 553, 565, 566, 573, 573, 593, 596, 606, 620, 623, 624, 655, 690, 927, 928, 946, 948, 973, 979, 980, 981, 997, 997, 1000, 1001, 1036, 1037, 1043, 1043, 1049, 1061, 1068, 1072, 1104, 1136, 1188, 1211], "q = (1, 0, 1/2)": [52, 52, 63, 63, 67, 67, 76, 76, 81, 81, 92, 92, 102, 102, 114, 114, 121, 121, 126, 126, 148, 148, 150, 150, 161, 161, 162, 162, 170, 170, 176, 176, 197, 197, 215, 215, 219, 219, 225, 225, 230, 230, 238, 238, 246, 246, 260, 260, 268, 268, 320, 320, 353, 353, 375, 375, 380, 380, 383, 383, 420, 420, 445, 445, 513, 513, 538, 538, 546, 546, 551, 551, 570, 570, 575, 575, 605, 605, 605, 605, 610, 610, 678, 678, 940, 940, 959, 959, 971, 971, 989, 989, 996, 996, 1017, 1017, 1041, 1041, 1053, 1053, 1055, 1055, 1072, 1072, 1089, 1089, 1165, 1165]}, "dispersion_cm-1": {"(ζ, 0, 0)": {"ζ = 0": [0, 0, 0, 42, 48, 52, 60, 71, 78, 79, 87, 94, 97, 104, 105, 109, 124, "…", 1077, 1100, 1119, 1176, 1240], "ζ = 1/2*": [16, 19, 38, 42, 46, 55, 60, 73, 78, 81, 85, 94, 95, 103, 105, "…", 1074, 1102, 1116, 1176, 1240], "ζ = 1": [27, 31, 33, 40, 51, 60, 75, 75, 77, 84, 84, 87, 100, 101, 101, "…", 1072, 1105, 1111, 1176, 1240]}, "(0, ζ, 0)": {"ζ = 0": [0, 0, 0, 40, 48, 52, 60, 72, 78, 79, 88, 94, 97, 104, 105, 108, 124, "…", 1077, 1096, 1119, 1173, 1208], "ζ = 1/2*": [36, 51, 58, 60, 63, 68, 69, 79, 91, 96, 100, 103, 103, 108, 110, "…", 1077, 1106, 1134, 1188, 1211], "ζ = 1": [27, 31, 33, 40, 51, 60, 75, 75, 77, 84, 84, 87, 100, 101, 101, "…", 1072, 1105, 1111, 1176, 1240]}, "(0, 0, ζ)": {"ζ = 0": [0, 0, 0, 41, 48, 52, 60, 71, 78, 80, 87, 94, 97, 105, 105, 110, 124, 126, "…", 1077, 1100, 1119, 1143, 1210], "ζ = 1/4*": [25, 36, 50, 53, 58, 67, 69, 74, 76, 81, 89, 92, 101, 104, 105, "…", 1071, 1107, 1127, 1142, 1189], "ζ = 1/2": [38, 38, 62, 62, 71, 71, 74, 74, 81, 81, 98, 98, 106, 106, 111, 111, 116, 116, 136, 136, 145, 145, 151, 151, 157, 157, 166, 166, 174, 174, "…", 1045, 1045, 1058, 1058, 1062, 1062, 1133, 1133, 1146, 1146]}}, "density_of_states": {"bin_width_cm-1": 100, "percent_of_modes": [11, 20, 16, 9, 4, 12, 6, 0, 0, 9, 9, 3, 0]}, "mean_frequency_cm-1": 459, "mean_frequency_by_element_cm-1": {"Cu": 156, "Th": 124, "P": 649, "O": 492}, "debye_temperature_of_the_mean_frequency_K": 880, "widest_gap_cm-1": 223, "branch_groups": [{"branches": 60, "range_cm-1": [0, 404], "kinetic_energy_percent": {"O": 62, "Th": 20}}, {"branches": 4, "range_cm-1": [418, 457], "kinetic_energy_percent": {"O": 96}}, {"branches": 12, "range_cm-1": [505, 580], "kinetic_energy_percent": {"O": 69, "P": 30}}, {"branches": 6, "range_cm-1": [593, 627], "kinetic_energy_percent": {"O": 77, "P": 21}}, {"branches": 2, "range_cm-1": [653, 701], "kinetic_energy_percent": {"O": 70, "P": 23}}, {"branches": 24, "range_cm-1": [924, 1241], "kinetic_energy_percent": {"O": 70, "P": 30}}], "zero_point_energy_meV_per_atom": 85.3, "vibrational_free_energy_meV_per_atom": {"50 K": 85, "100 K": 83, "200 K": 73, "298 K": 56, "600 K": -27, "1000 K": -190}, "vibrational_entropy_J_per_K_mol_atoms": {"50 K": 1.9, "100 K": 5.9, "200 K": 13.3, "298 K": 19.4, "600 K": 33.0, "1000 K": 44.6}, "isochoric_heat_capacity_J_per_K_mol_atoms": {"50 K": 3.6, "100 K": 8.1, "200 K": 13.5, "298 K": 16.9, "600 K": 21.8, "1000 K": 23.6}, "isochoric_specific_heat_at_298_K_J_per_g_K": 0.373, "mean_on_site_force_constant_N_per_m": {"Cu": 178, "Th": 299, "P": 999, "O": 333}, "rms_displacement_along_one_axis_at_298_K_Å": {"Cu": 0.136, "Th": 0.07, "P": 0.075, "O": 0.11}, "rms_displacement_along_one_axis_at_0_K_Å": {"Cu": 0.054, "Th": 0.028, "P": 0.04, "O": 0.062}, "rms_displacement_by_axis_at_298_K_Å": {"Cu": {"a": 0.127, "b": 0.114, "c": 0.151}, "Th": {"a": 0.076, "b": 0.066, "c": 0.072}, "P": {"a": 0.074, "b": 0.069, "c": 0.082}, "O": {"a": 0.108, "b": 0.103, "c": 0.119}}}, "ground_state": {"method": "r²SCAN", "program": "dft", "energy_above_hull_meV_per_atom": 0, "magnetic_order": "none"}, "notes_on_the_results": {"notes": ["The zone's boundary is listed only where a wave doubles the cell. The softest mode there has 71% of its kinetic energy on Th and 20% on O, and moves the atoms mostly along c."]}, "run_times": {"this_property": ["r²SCAN single point, 254 runs: from 25 s (36 atoms, 48 k-points) to 2.6 min (72 atoms, 24 k-points) on 16 vCPUs (Intel Xeon), summing to 4.7 h.", "r²SCAN DFPT permittivity and Born charges with their ground state (36 atoms, 20 k-points, further k-points of its own for the field's response): 48 s on 16 vCPUs (Intel Xeon).", "phonopy, phonon spectrum and thermal properties from given force constants (36 atoms): 46 s on 4 vCPUs (Intel Xeon).", "phonopy, phonon density of states from given force constants (36 atoms): 14 s on 4 vCPUs (Intel Xeon).", "phonopy, phonon dispersion from given force constants (36 atoms): 3 s on 4 vCPUs (Intel Xeon).", "Together these used 75 vCPU-hours."]}}